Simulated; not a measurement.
{"formula": "WMnP2", "space_group": "P6_3/mmc", "property": "relaxed structure and formation energy", "method": {"name": "r²SCAN", "program": "our DFT code", "known_error": "On magnetic metals in our tests, it missed measured formation enthalpies by 0.08 eV per atom and volumes by 2% on average. Its competing phases and elements may have used any of our builds. Put on one zero, their energies agreed within 0.13 meV per atom in nine of ten, but about one magnetic run in fifty ended in another state."}, "notes": ["A learned potential took the relaxation's first steps, and DFT finished it. No distortion of lower symmetry was looked for, except any that an order of spins or orbitals brings, so the crystal may be unstable against one.", "The values with spin–orbit coupling rest on a further run, with no atom moved and the spins started along c. All the others leave it out. In our tests on six compounds, our DFT code and VASP differed by 0.01 eV per atom on average in the coupling's effect on the formation energy.", "The hull is built from a list of measured and predicted phases of these elements, in the same method. Most of those were relaxed by a learned potential and then loosely by DFT, which in a few left the potential's cell as it was.", "In our tests the cohesive energies of 22 transition metals missed by 0.4 eV per atom on average, and a compound carries its elements' errors in proportion.", "The states at the Fermi level are averaged over about 0.1 eV.", "The formation energy is relative to bcc W, antiferromagnetic δ-Mn (lower in r²SCAN than its usual form) and black P (measured enthalpies usually start from red P or else from white P, which lies higher).", "Our list of phases has no other structure of this formula, so none was compared.", "r²SCAN can give a metal moments that are too large, or that the real one lacks, and can choose the wrong order."], "values": {"formation_energy_eV_per_atom": -0.515, "energy_above_hull_meV_per_atom": 0, "cohesive_energy_eV_per_atom": 5.01, "band_gap_eV": 0.0, "states_at_fermi_level_per_eV_per_atom": 0.43, "unenhanced_sommerfeld_coefficient_mJ_per_K2_per_mol_of_atoms": 1.01, "density_g_per_cm3": 8.94, "volume_Å3_per_atom": 13.96, "magnetic_order": "antiferromagnetic", "kind_of_order_is_decided_in_this_method": true, "net_moment_μB_per_formula_unit": 0.0, "formation_energy_with_spin_orbit_eV_per_atom": -0.498, "band_gap_with_spin_orbit_eV": 0.0, "states_at_fermi_level_with_spin_orbit_per_eV_per_atom": 0.42, "dimensions_of_bonding": 3, "is_polar": false, "nearest_neighbours_Å": {"Mn–P": 2.38, "W–P": 2.46}, "neighbours": {"W": "6 P at 2.46 Å, 2 Mn at 3.04 Å and 6 W at 3.26 Å [WP₆ trigonal prism]", "Mn": "6 P at 2.38 Å and 2 W at 3.04 Å [MnP₆ octahedron, angles 86 to 94°]", "P": "3 Mn at 2.38 Å and 3 W at 2.46 Å"}, "shortest_distances_of_other_pairs_Å": {"Mn–Mn": 3.26}, "lowest_mixture_of_other_formulas": [{"formula": "MnP", "space_group": "Pnma", "share_of_atoms": 0.5, "formation_energy_eV_per_atom": -0.558, "structure_is_from": "the Materials Project"}, {"formula": "WP", "space_group": "P-6m2", "share_of_atoms": 0.5, "formation_energy_eV_per_atom": -0.426, "structure_is_by_analogy": true}], "energy_above_that_mixture_meV_per_atom": -22}, "structure": {"cell": {"a": 3.257, "c": 12.152}, "sites": [["W", "2b", 0, 0, 0.25], ["Mn", "2a", 0, 0, 0], ["P", "4f", "1/3", "2/3", 0.1198]], "relaxed_in": "r²SCAN", "before_relaxation": {"source": "a calculated one, made by putting other elements into a structure from the Materials Project or the Crystallography Open Database and relaxing it with the learned potential PET-OMat", "space_group": "P6_3/mmc", "cell": {"a": 3.244, "c": 11.964}, "sites": [["W", "2b", 0, 0, 0.25], ["Mn", "2a", 0, 0, 0], ["P", "4f", "1/3", "2/3", 0.1169]]}}, "notes_on_the_results": {"notes": ["Through its 6 P, W shares faces with 2 Mn, edges with 6 W, and corners with 12 Mn. Through its 6 P, Mn shares faces with 2 W, edges with 6 Mn, and corners with 12 W.", "The relaxed crystal is itself among the listed phases, one built by analogy with a form of WNiP₂."]}, "run_times": {"relaxation_and_ground_state": ["Our DFT code, r²SCAN single point, 7 runs (8 atoms): from 9 s (98 k-points, spin-polarised) to 25 s (900 k-points, spin-polarised) on 4 vCPUs (AMD EPYC), summing to 96 s.", "Our DFT code, r²SCAN single point, 10 runs (spin-polarised): from 11 s (8 atoms, 900 k-points) to 29 s (32 atoms, 144 k-points, light settings) on 16 vCPUs (AMD EPYC), summing to 2.9 min.", "Our DFT code, r²SCAN relaxation, 2 runs (8 atoms, spin-polarised, 6 steps): 11 s (432 k-points) and 12 s (576 k-points) on 16 vCPUs (AMD EPYC).", "Our DFT code, r²SCAN single point with band energies (8 atoms, 900 k-points, bands at 252 k-points, spin-polarised): 16 s on 16 vCPUs (AMD EPYC).", "Our DFT code, r²SCAN single point with density of states (8 atoms, 243 k-points, 1,944-point k-mesh for the density of states, spin-polarised): 8 s on 16 vCPUs (AMD EPYC).", "Our DFT code, r²SCAN+SOC single point with density of states (8 atoms, 243 k-points, 1,944-point k-mesh for the density of states): 39 s on 16 vCPUs (AMD EPYC).", "Together these used 75 vCPU-minutes."]}}